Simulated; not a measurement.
{"formula": "BiVO4", "space_group": "Pbcn", "property": "point defect", "of": {"defect": "Mo on V's site"}, "method": {"name": "DD-RSH-CAM supercell at one k-point, with the atoms held where r²SCAN left them after a search in PBEsol, and corrected for its size", "program": "VASP 6.6.1, with our DFT code for the band gap and the permittivities, and pydefect 0.10.1 for the correction", "known_error": "Seventeen donors' levels were 0.19 eV from measured ones on average, but the six deeper than 0.1 eV were 0.4 off and the worst 1.7."}, "notes": ["Charges from +1 to −1 were calculated, in a supercell of 96 atoms whose images lie 10.6 Å apart. There, at one mean-value k-point, away from Γ, VASP relaxed ten defect structures with PBEsol, and then, with r²SCAN, the best at each charge that the defect held. A relaxation stops, often at its first step in the second functional, once it is predicted to gain under 4 meV more in the first or 8 meV in the second, and that gain is counted. One that runs out of steps may have up to 50 meV left. The size correction (after Kumagai and Oba) uses a static permittivity taken as 34 to 189 by axis. In our DFT code's perturbation theory with r²SCAN a polar vibration is too near zero in frequency to fix the permittivity, and that vibration is taken as real and very soft.", "Only the nearest neighbours are listed, so longer bonds may be left out.", "The remaining notes are on the crystal's structure and ground state.", "A real form can lie above another if it is made at high pressure or temperature. DFT can also misrank two forms, as r²SCAN puts rutile above anatase, and hcp Co above bcc.", "With spin–orbit coupling a gap in r²SCAN is usually too narrow, so it needn't be nearer the real one than the gap without."], "caution": "Some of these results are doubtful; see the notes after them.", "structure": {"cell": {"a": 5.023, "b": 11.979, "c": 5.307}, "sites": [["Bi", "4c", 0, 0.1148, 0.25], ["V", "4c", 0, 0.3935, 0.25], ["O", "8d", 0.1467, 0.3076, 0.0436], ["O", "8d", 0.2442, 0.0343, 0.9154]], "relaxed_in": "r²SCAN", "starting_structure": "a measured one from the Crystallography Open Database"}, "values": {"host_band_gap_eV": 4.51, "stable_charges": null, "transition_levels": [{"charges": "+1/0", "above_valence_band_eV": null, "below_conduction_band_eV": null}]}, "ground_state": {"method": "r²SCAN", "program": "our DFT code", "energy_above_hull_meV_per_atom": 8, "magnetic_order": "none"}, "notes_on_the_results": {"notes": ["VASP then ran DD-RSH-CAM on two of the defect's structures and on the perfect cell, with the atoms held. Those are the states that were stable in r²SCAN or might become so, with any other spin that lay lowest in PBEsol but that neither of the two could hold, and the hybrid hasn't tested any other charge. The valence-band top is the perfect cell's highest level, moved by r²SCAN's step from its k-point to the true top, and the gap of 4.5 eV is DD-RSH-CAM's by our DFT code. These values leave out spin–orbit coupling, which narrows the ground state's gap by 0.16 eV. DD-RSH-CAM's share of exact exchange falls from 100% at short range to 18% at long range, which is the inverse of the crystal's electronic permittivity, and is half way between at 0.4 Å. Where a band edge is made of d levels whose shell isn't full, DD-RSH-CAM's gap can be far too wide: by 1 to 3 eV in the monoxides from MnO to NiO (Liu et al., 2020, J. Phys.: Condens. Matter 32, 015502). In our tests it is 0.7 eV too wide in TiO₂, whose shell is empty, and in LiCoO₂, whose cobalt has no moment, it is 6.5 eV where HSE06 gives 4.2.", "The study in r²SCAN has these doubts. An electron traps itself beside it by 0.64 eV, and in the perfect crystal by 0.60 eV, so the defect hardly binds it, and the energy and levels at a charge of 0 aren't counted. The hybrid ran only on its structures, so a level beside a charge of 0 isn't settled here either.", "As the Fermi level rises through the gap, the defect's charge seems to go from +1 to 0. (+1/0) isn't settled, and came out 2.50 eV above the valence-band top and 2.00 eV below the conduction-band bottom. No negative state was found to be stable in the gap (but no starting structure put a second electron into the first one's distortion).", "Counting from the valence-band top, the study from r²SCAN's energies, in HSE06's gap of 3.7 eV, has (+1/0) at 3.09 eV. That puts (+1/0) 0.64 eV below HSE06's conduction-band bottom. That study's energy at a charge of 0 isn't plain r²SCAN's, whose self-interaction tends to spread a carrier. The trapped electron's energy is taken from its orbital, as calculated in the same structure without that carrier. Not all of that study's levels are settled.", "At a charge of +1, it has 4 O at 1.74 to 1.82 Å, where V had 4 O at 1.67 to 1.78 Å. At a charge of 0, with one unpaired electron and 91% of the atoms' spin on one V, it has 4 O at 1.75 to 1.82 Å, where V had 4 O at 1.67 to 1.78 Å.", "At a charge of 0, DD-RSH-CAM leaves a force of 1.4 eV/Å, net of any in the perfect cell, on an atom, so that state might gain up to some tenths of an eV by relaxing. With self-interaction taken out, the study in r²SCAN traps an electron 0.64 eV from the conduction-band bottom, at a charge of 0. Methods can differ by half an eV or more on such a carrier, even on one structure.", "Where Mo has a partly filled d or f shell, its levels are less sure, since its structures and spins come from semilocal functionals, and a hybrid too can misplace such a shell. At a charge of −1 the extra electrons spread widely from each of the search's usual starting structures that settled in PBEsol, whose conduction band lies too low. So four distorted starting structures were relaxed again at a k-point where that band lies 0.09 eV higher. None gave a settled structure with those electrons localised in the gap. A DX centre isn't ruled out.", "The remaining notes are on the crystal's structure and ground state.", "The crystal lies 8 meV per atom above another structure of this formula, one from the Materials Project in space group I4_1/a.", "Without spin–orbit coupling, a wide gap in r²SCAN of an oxide of Bi is typically within about 10% of the measured edge of absorption."]}, "run_times": {"this_property": ["Our DFT code, r²SCAN DFPT permittivity and Born charges with their ground state (24 atoms, 48 k-points, further k-points of its own for the field's response): 24 s on 16 vCPUs (AMD EPYC).", "Our DFT code, RPA@r²SCAN dielectric matrix at one q-point with its ground state (24 atoms, 4 k-points, 1,332 empty bands, 150 eV screening cutoff): 63 s on 16 vCPUs (AMD EPYC).", "Our DFT code, DD-RSH-CAM single point (24 atoms, 36 k-points): 2.3 min on 16 vCPUs (AMD EPYC).", "Our DFT code, DD-RSH-CAM's screened stand-in single point with band energies (24 atoms, 36 k-points, bands at 6 k-points): 5.9 min on 16 vCPUs (Intel Xeon).", "Our DFT code, r²SCAN single point (24 atoms, 32 k-points): 13 s on 4 vCPUs (Intel Xeon 6975P-C).", "Our DFT code, HSE06 single point with band energies (24 atoms, 36 k-points, bands at 6 k-points): 3.5 min on 16 vCPUs (AMD EPYC).", "Our DFT code, r²SCAN single point with band energies (24 atoms, 64 k-points, bands at 4 k-points): 14 s on 4 vCPUs (AMD EPYC 9R45).", "Our DFT code, r²SCAN DFPT Γ-point phonons, permittivity and Born charges with their ground state (24 atoms, 48 k-points, further k-points of its own for the field's response): 6.5 min on 16 vCPUs (Intel Xeon).", "Our DFT code, r²SCAN DFPT Γ-point phonons with their ground state (24 atoms, 192 k-points): 4.4 min on 16 vCPUs (Intel Xeon).", "pydefect, finite-size charge corrections, 19 runs: 2 to 6 s each on 4 vCPUs (AMD EPYC), summing to 61 s.", "Its runs, timed or not, include those on the perfect crystal, and the semilocal search for the defect's structures."]}}